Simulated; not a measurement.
{"formula": "Cs3TiF8", "space_group": "Cmcm", "property": "electric field gradients and quadrupole couplings", "method": {"name": "r²SCAN", "program": "dft", "known_error": "In our tests on 74 crystals, none a known magnet or with a U, 83 quadrupole couplings lay typically 10% from the measured ones, but small ones can be far off, and in four salts with nearly degenerate d orbitals Fe's Mössbauer splittings were mostly 1.6 to 3 times too large."}, "notes": ["The gradients are for atoms at rest. Vzz is the tensor's principal value of largest size. A coupling is the size of eQVzz/h, for the isotope's tabulated quadrupole moment Q (Stone, IAEA, INDC(NDS)-0833, 2021). A site's number counts its element's sites in the structure's order.", "The gradients are those of the magnetic state, whose order, uneven filling of the orbitals or slight distortion can give a site a gradient or an asymmetry that the structure's symmetry forbids. Where it makes a site's atoms differ, the largest is given. An NQR line leaves out the hyperfine field of that order, which would split it.", "The remaining notes are on the crystal's structure and ground state.", "Where the moments lie on non-metals, the gap in r²SCAN can be far narrower than a hybrid functional's.", "r²SCAN can choose the wrong magnetic order, or give one to a crystal that really has none."], "caution": "The crystal's structure or ground state is in some doubt; see the notes after the results.", "structure": {"cell": {"a": 8.564, "b": 16.962, "c": 7.093}, "sites": [["Cs", "4c", 0, 0.1946, 0.25], ["Cs", "8g", 0.2462, 0.9251, 0.25], ["Ti", "4c", 0, 0.6681, 0.25], ["F", "8f", 0, 0.0545, 0.0394], ["F", "8f", 0, 0.3378, 0.0153], ["F", "8g", 0.1513, 0.748, 0.25], ["F", "8g", 0.1587, 0.5919, 0.25]], "relaxed_in": "r²SCAN", "starting_structure": "a guess, made by putting other elements into another crystal's structure, and relaxing or resizing it with learned potentials"}, "values": {"sites": {"Cs1": {"Vzz_1e21_V_per_m2": -9.34, "asymmetry": 0.76, "isotope": "133Cs", "quadrupole_coupling_size_MHz": 0.774, "highest_NQR_line_MHz": 0.156}, "Cs2": {"Vzz_1e21_V_per_m2": -6.42, "asymmetry": 0.31, "isotope": "133Cs", "quadrupole_coupling_size_MHz": 0.532, "highest_NQR_line_MHz": 0.113}, "Ti": {"Vzz_1e21_V_per_m2": 0.82, "asymmetry": 0.09, "Vzz_axis": "along c (towards a neighbouring F)", "isotope": "49Ti", "quadrupole_coupling_size_MHz": 4.91, "highest_NQR_line_MHz": 1.05}, "F1": {"Vzz_1e21_V_per_m2": 25.1, "asymmetry": 0.02}, "F2": {"Vzz_1e21_V_per_m2": 4.74, "asymmetry": 0.03}, "F3": {"Vzz_1e21_V_per_m2": 4.37, "asymmetry": 0.31}, "F4": {"Vzz_1e21_V_per_m2": 4.21, "asymmetry": 0.17}}}, "ground_state": {"method": "r²SCAN", "program": "dft", "energy_above_hull_meV_per_atom": 31, "magnetic_order": "ferromagnetic", "kind_of_order_is_decided_in_this_method": false}, "notes_on_the_results": {"notes": ["The remaining notes are on the crystal's structure and ground state.", "The magnetic order is undecided, since the lowest states are too close to rank with confidence.", "The gap depends on the order: in r²SCAN and on the same k-points, another state, with opposed spins and no net moment, has a gap that is 0.16 eV wider."]}, "run_times": {"this_property": ["r²SCAN single point with electric field gradients (24 atoms, 128 k-points, spin-polarised): 54 s on 16 vCPUs (Intel Xeon)."]}}